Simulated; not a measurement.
{"formula": "Pb2TiO(SeO3)2ClF", "space_group": "P2_1", "property": "electronic permittivity and Born charges", "method": {"name": "HSE06 perturbation theory, with the ions held, on the structure from r²SCAN", "program": "dft", "known_error": "In our tests of HSE06 on 19 crystals without moments, the electronic permittivity was typically 2% from the measured one, and at worst 35% too low."}, "notes": ["The indices and the reflectance, at normal incidence, hold well below the gap and above the vibrations, and the polarisability is by Clausius and Mossotti's relation. A single permittivity is a mean over directions, and the single index and the reflectance follow from the mean electronic permittivity. The principal indices are listed lowest first, and the birefringence is their spread.", "Tensors have x along a and y in the plane of a and b, and a Born tensor is that of the atom at its site's listed position, with a row for each direction of the field. An element's sites are numbered in the structure's order.", "The structure's stability wasn't tested in HSE06.", "The values leave out spin–orbit coupling.", "The remaining notes are on the crystal's structure and ground state.", "The gap in r²SCAN is typically 20 to 30% too narrow, by our tests."], "values": {"electronic_permittivity": 4.01, "refractive_index": 2.0, "principal_refractive_indices": [1.903, 2.001, 2.096], "birefringence": 0.193, "reflectance_below_the_gap": 0.111, "electronic_polarisability_Å3_per_formula_unit": 27.0, "electronic_permittivity_tensor": [[3.71, 0, 0.16], [0, 4.39, 0], [0.16, 0, 3.91]], "born_charges_e": [{"site": "Pb1", "mean": 3.27, "tensor": [[3.13, -0.09, 0.19], [-0.2, 3.77, -0.06], [0.13, 0.01, 2.92]]}, {"site": "Pb2", "mean": 3.47, "tensor": [[3.05, 0.04, 0.54], [0.09, 3.62, -0.25], [0.45, -0.27, 3.74]]}, {"site": "Ti", "mean": 6.01, "tensor": [[5.48, 0.33, 0.19], [-0.25, 7.34, -0.81], [0.14, 0.39, 5.2]]}, {"site": "Se1", "mean": 2.98, "tensor": [[2.55, -0.13, 1.02], [-0.22, 3.74, -0.16], [0.99, -0.27, 2.65]]}, {"site": "Se2", "mean": 2.81, "tensor": [[1.7, 0.12, -0.54], [0.01, 3.18, -0.17], [-0.17, -0.28, 3.55]]}, {"site": "Cl", "mean": -1.63, "tensor": [[-1.21, -0.09, 0.09], [-0.04, -2.13, -0.14], [0.2, -0.1, -1.53]]}, {"site": "O1", "mean": -2.02, "tensor": [[-2.28, -0.58, -0.8], [-0.68, -1.82, 0.12], [-1.38, -0.12, -1.96]]}, {"site": "O2", "mean": -2.2, "tensor": [[-1.93, 0.31, -0.54], [-0.21, -3.09, 1.0], [-0.44, 0.61, -1.57]]}, {"site": "O3", "mean": -2.11, "tensor": [[-1.73, -0.91, -0.51], [-0.34, -2.73, -0.85], [-0.32, -0.73, -1.86]]}, {"site": "O4", "mean": -2.16, "tensor": [[-1.42, 0.5, 0.79], [0.57, -1.51, 0.1], [-0.04, -0.1, -3.55]]}, {"site": "O5", "mean": -1.94, "tensor": [[-1.69, -0.26, -0.11], [-0.69, -2.49, 0.28], [0.15, 0.39, -1.63]]}, {"site": "O6", "mean": -2.05, "tensor": [[-1.89, -0.17, -0.06], [0.12, -2.24, -0.43], [0.21, -0.55, -2.03]]}, {"site": "O7", "mean": -2.91, "tensor": [[-2.74, -1.83, -0.67], [-2.6, -4.54, -0.94], [-0.44, -0.33, -1.44]]}, {"site": "F", "mean": -1.53, "tensor": [[-1.02, 0.01, 0.41], [0.07, -1.08, -0.25], [0.54, -0.24, -2.48]]}]}, "structure": {"cell": {"a": 8.363, "b": 5.38, "c": 10.792, "beta": 111.65}, "sites": [["Pb", "2a", 0.1668, 0, 0.1889], ["Pb", "2a", 0.2944, 0.5405, 0.5033], ["Ti", "2a", 0.3492, 0.5441, 0.9555], ["Se", "2a", 0.125, 0.0386, 0.8073], ["Se", "2a", 0.4902, 0.5451, 0.278], ["Cl", "2a", 0.1238, 0.0624, 0.4465], ["O", "2a", 0.0886, 0.5904, 0.2651], ["O", "2a", 0.1228, 0.7686, 0.892], ["O", "2a", 0.1689, 0.2599, 0.9312], ["O", "2a", 0.3246, 0.6095, 0.1293], ["O", "2a", 0.4169, 0.2965, 0.337], ["O", "2a", 0.4414, 0.7715, 0.3701], ["O", "2a", 0.4714, 0.8382, 0.9637], ["F", "2a", 0.3241, 0.4824, 0.7772]], "relaxed_in": "r²SCAN", "starting_structure": "a measured one from the Crystallography Open Database"}, "ground_state": {"method": "r²SCAN", "program": "dft", "energy_above_hull_meV_per_atom": 0, "magnetic_order": "none"}, "run_times": {"this_property": ["HSE06 single point (28 atoms, 12 k-points): 25 s on 16 vCPUs (AMD EPYC).", "HSE06 DFPT permittivity and Born charges with their ground state (28 atoms, 12 k-points, further k-points of its own for the field's response): 2.2 min on 32 vCPUs (Intel Xeon).", "Together these used 78 vCPU-minutes."]}}